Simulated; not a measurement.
{"material": "amorphous B₀.₉Nb₀.₁O₁.₆ on 4H-SiC", "family": "amorphous insulators on GaN and silicon carbide", "design": {"channel": "4H-SiC", "host": "B", "guest": "Nb", "share": 0.1, "nitrogen": 0}, "what": "one periodic stack of amorphous B₀.₉Nb₀.₁O₁.₆ and 4H-SiC(0001), with two interfaces", "formula": "Nb5B41C120H24O86Si120", "method": "Quenched from the melt with the learned potential PET-MAD, and partly relaxed in r²SCAN with the channel's inner planes held. The barriers use this stack's line-up, HSE06 edges for the channel, and dielectric-dependent PBE0 edges for the vibrating glass. The channel is two mirrored halves, whose backs are capped with hydrogen and face each other across a gap.", "check_against_measurements": {"summary": "Barriers for holes were compared with 18 photoemission values from three groups, mostly of simple oxides on GaN. A change of insulator within one group's values was 0.63 eV off, against 1.03 eV for predicting no change, but among the metal oxides alone it was hardly better than predicting no change. Barriers for electrons failed the same check (1.6 eV off, no better than no change), and oxynitrides, the interface's own dipole and the other properties are unchecked.", "properties": {"barrier for holes": {"bar": "missed, with an error in a change of 0.63 eV, where 0.5 was allowed and predicting no change gives 1.03", "least_change_taken_as_resolved": "0.65 eV"}}, "failed": {"barrier for electrons": "an error in a change of 1.63 eV, against a bar of 0.50 and 1.60 for predicting no change"}}, "known_limit": "Against 12 measured cases on GaN and SiC, ten of this method's conduction edges were within about 0.8 eV, as often high as low. MgO's was about 3 eV too low, and that of an oxide of Al and Ti 1.5 eV too high. So a change in the barrier for electrons between insulators was no better than predicting none.", "caveats": ["By our own rule, a cell is partly crystallised if its cations' strongest Bragg peak is over half a perfect crystal's. Glassy ones have 0.15 to 0.4 of it, and some lie between.", "The hybrid's gaps of these glasses can miss those of real films by about 2 eV either way. Silica's is 9.9 eV against a measured 8.9 (Afanas'ev and Stesmans, 2000), and MgO's barriers on GaN are 2.3 eV for holes and 0.1 for electrons, against a measured 1.2 and 2.8 (Supardan and colleagues, 2019)."], "quench_ps": 14.1, "partly_crystallised": false, "strongest_bragg_peak_of_the_cations": 0.188, "barriers_ev": {"electrons": 1.579, "holes": 3.248}, "r2scan_gap_at_one_k_point_ev": 2.413, "largest_force_left_ev_angstrom": 1.009, "structure_from_learned_potential": {"lattice_angstrom": [[9.228, 5.328, 0.0], [-9.228, 5.328, 0.0], [0.0, 0.0, 47.57]], "sites_fractional": [["Si", 0.0023, 0.5045, 0.5766], ["Si", 0.1668, 0.8356, 0.5739], ["Si", 0.9956, 0.9992, 0.5744], ["Si", 0.173, 0.335, 0.5766], ["Si", 0.3367, 0.6728, 0.5752], ["Si", 0.3278, 0.1563, 0.5749], ["Si", 0.4929, 0.494, 0.5769], ["Si", 0.6694, 0.8366, 0.5755], ["Si", 0.4984, 0.9945, 0.5756], ["Si", 0.6663, 0.336, 0.5772], ["Si", 0.8342, 0.6672, 0.5755], ["Si", 0.8386, 0.1718, 0.5776], ["C", 0.1677, 0.6685, 0.5627], ["C", 0.3357, 0.998, 0.5611], ["C", 0.1658, 0.1661, 0.5625], ["C", 0.3337, 0.5029, 0.5631], ["C", 0.5033, 0.8339, 0.5616], ["C", 0.4965, 0.3294, 0.5638], ["C", 0.6632, 0.6635, 0.5642], ["C", 0.8325, 0.0041, 0.5622], ["C", 0.6677, 0.1677, 0.5651], ["C", 0.8334, 0.4996, 0.563], ["C", 0.9985, 0.8336, 0.5617], ["C", 0.0046, 0.3366, 0.5644], ["Si", 0.1667, 0.6667, 0.523], ["Si", 0.3341, 0.9998, 0.5223], ["Si", 0.1664, 0.1667, 0.523], ["Si", 0.3335, 0.5006, 0.5232], ["Si", 0.5007, 0.8334, 0.5226], ["Si", 0.4995, 0.3326, 0.5235], ["Si", 0.6654, 0.6657, 0.5236], ["Si", 0.8329, 0.0012, 0.5229], ["Si", 0.667, 0.1669, 0.524], ["Si", 0.8333, 0.4998, 0.5233], ["Si", 0.9995, 0.8332, 0.5226], ["Si", 0.0009, 0.3337, 0.5238], ["C", 0.1667, 0.5, 0.51], ["C", 0.3333, 0.8333, 0.51], ["C", 0.1667, 1.0, 0.51], ["C", 0.3333, 0.3333, 0.51], ["C", 0.5, 0.6667, 0.51], ["C", 0.5, 0.1667, 0.51], ["C", 0.6667, 0.5, 0.51], ["C", 0.8333, 0.8333, 0.51], ["C", 0.6667, 1.0, 0.51], ["C", 0.8333, 0.3333, 0.51], ["C", 0.0, 0.6667, 0.51], ["C", 0.0, 0.1667, 0.51], ["Si", 0.1667, 0.5, 0.4702], ["Si", 0.3333, 0.8333, 0.4702], ["Si", 0.1667, 1.0, 0.4702], ["Si", 0.3333, 0.3333, 0.4702], ["Si", 0.5, 0.6667, 0.4702], ["Si", 0.5, 0.1667, 0.4702], ["Si", 0.6667, 0.5, 0.4702], ["Si", 0.8333, 0.8333, 0.4702], ["Si", 0.6667, 1.0, 0.4702], ["Si", 0.8333, 0.3333, 0.4702], ["Si", 0.0, 0.6667, 0.4702], ["Si", 0.0, 0.1667, 0.4702], ["C", 0.1667, 0.6667, 0.457], ["C", 0.3333, 0.0, 0.457], ["C", 0.1667, 0.1667, 0.457], ["C", 0.3333, 0.5, 0.457], ["C", 0.5, 0.8333, 0.457], ["C", 0.5, 0.3333, 0.457], ["C", 0.6667, 0.6667, 0.457], ["C", 0.8333, 0.0, 0.457], ["C", 0.6667, 0.1667, 0.457], ["C", 0.8333, 0.5, 0.457], ["C", 0.0, 0.8333, 0.457], ["C", 0.0, 0.3333, 0.457], ["Si", 0.1667, 0.6667, 0.4173], ["Si", 0.3333, 0.0, 0.4173], ["Si", 0.1667, 0.1667, 0.4173], ["Si", 0.3333, 0.5, 0.4173], ["Si", 0.5, 0.8333, 0.4173], ["Si", 0.5, 0.3333, 0.4173], ["Si", 0.6667, 0.6667, 0.4173], ["Si", 0.8333, 0.0, 0.4173], ["Si", 0.6667, 0.1667, 0.4173], ["Si", 0.8333, 0.5, 0.4173], ["Si", 0.0, 0.8333, 0.4173], ["Si", 0.0, 0.3333, 0.4173], ["C", 1.0, 0.5, 0.4042], ["C", 0.1667, 0.8333, 0.4042], ["C", 0.0, 0.0, 0.4042], ["C", 0.1667, 0.3333, 0.4042], ["C", 0.3333, 0.6667, 0.4042], ["C", 0.3333, 0.1667, 0.4042], ["C", 0.5, 0.5, 0.4042], ["C", 0.6667, 0.8333, 0.4042], ["C", 0.5, 1.0, 0.4042], ["C", 0.6667, 0.3333, 0.4042], ["C", 0.8333, 0.6667, 0.4042], ["C", 0.8333, 0.1667, 0.4042], ["Si", 1.0, 0.5, 0.3644], ["Si", 0.1667, 0.8333, 0.3644], ["Si", 0.0, 0.0, 0.3644], ["Si", 0.1667, 0.3333, 0.3644], ["Si", 0.3333, 0.6667, 0.3644], ["Si", 0.3333, 0.1667, 0.3644], ["Si", 0.5, 0.5, 0.3644], ["Si", 0.6667, 0.8333, 0.3644], ["Si", 0.5, 1.0, 0.3644], ["Si", 0.6667, 0.3333, 0.3644], ["Si", 0.8333, 0.6667, 0.3644], ["Si", 0.8333, 0.1667, 0.3644], ["C", 0.1667, 0.6667, 0.3511], ["C", 0.3333, 0.0, 0.3511], ["C", 0.1667, 0.1667, 0.3511], ["C", 0.3333, 0.5, 0.3511], ["C", 0.5, 0.8333, 0.3511], ["C", 0.5, 0.3333, 0.3511], ["C", 0.6667, 0.6667, 0.3511], ["C", 0.8333, 0.0, 0.3511], ["C", 0.6667, 0.1667, 0.3511], ["C", 0.8333, 0.5, 0.3511], ["C", 0.0, 0.8333, 0.3511], ["C", 0.0, 0.3333, 0.3511], ["H", 0.1667, 0.6667, 0.3286], ["H", 0.3333, 0.0, 0.3286], ["H", 0.1667, 0.1667, 0.3286], ["H", 0.3333, 0.5, 0.3286], ["H", 0.5, 0.8333, 0.3286], ["H", 0.5, 0.3333, 0.3286], ["H", 0.6667, 0.6667, 0.3286], ["H", 0.8333, 0.0, 0.3286], ["H", 0.6667, 0.1667, 0.3286], ["H", 0.8333, 0.5, 0.3286], ["H", 0.0, 0.8333, 0.3286], ["H", 0.0, 0.3333, 0.3286], ["Si", 0.9998, 0.4982, 0.9999], ["Si", 0.162, 0.8346, 0.9992], ["Si", 0.0013, 0.995, 0.0001], ["Si", 0.1699, 0.3324, 0.0019], ["Si", 0.3339, 0.664, 0.9996], ["Si", 0.3302, 0.17, 0.9996], ["Si", 0.5068, 0.5025, 0.0009], ["Si", 0.6704, 0.8347, 0.9992], ["Si", 0.5, 0.0011, 0.9982], ["Si", 0.6652, 0.3405, 0.9997], ["Si", 0.843, 0.6757, 0.0], ["Si", 0.8382, 0.1743, 0.9998], ["C", 0.1679, 0.6672, 0.0117], ["C", 0.3341, 0.0028, 0.0114], ["C", 0.1653, 0.1655, 0.0139], ["C", 0.3376, 0.5009, 0.0133], ["C", 0.5005, 0.8339, 0.0118], ["C", 0.4984, 0.3333, 0.0138], ["C", 0.6707, 0.6694, 0.0132], ["C", 0.835, 0.004, 0.012], ["C", 0.6671, 0.1705, 0.0114], ["C", 0.8349, 0.5022, 0.0128], ["C", 0.0025, 0.8351, 0.0158], ["C", 0.0046, 0.3357, 0.0139], ["Si", 0.1666, 0.6669, 0.0523], ["Si", 0.3333, 0.0007, 0.0521], ["Si", 0.1662, 0.1658, 0.0533], ["Si", 0.3344, 0.5004, 0.0532], ["Si", 0.5, 0.8335, 0.0523], ["Si", 0.4996, 0.3331, 0.0532], ["Si", 0.6678, 0.6674, 0.0528], ["Si", 0.8336, 0.0006, 0.0524], ["Si", 0.6663, 0.1672, 0.0522], ["Si", 0.8338, 0.5006, 0.0527], ["Si", 0.0004, 0.8335, 0.0538], ["Si", 0.0007, 0.3335, 0.0533], ["C", 0.1667, 0.5, 0.066], ["C", 0.3333, 0.8333, 0.066], ["C", 0.1667, 1.0, 0.066], ["C", 0.3333, 0.3333, 0.066], ["C", 0.5, 0.6667, 0.066], ["C", 0.5, 0.1667, 0.066], ["C", 0.6667, 0.5, 0.066], ["C", 0.8333, 0.8333, 0.066], ["C", 0.6667, 1.0, 0.066], ["C", 0.8333, 0.3333, 0.066], ["C", 0.0, 0.6667, 0.066], ["C", 0.0, 0.1667, 0.066], ["Si", 0.1667, 0.5, 0.1059], ["Si", 0.3333, 0.8333, 0.1059], ["Si", 0.1667, 1.0, 0.1059], ["Si", 0.3333, 0.3333, 0.1059], ["Si", 0.5, 0.6667, 0.1059], ["Si", 0.5, 0.1667, 0.1059], ["Si", 0.6667, 0.5, 0.1059], ["Si", 0.8333, 0.8333, 0.1059], ["Si", 0.6667, 1.0, 0.1059], ["Si", 0.8333, 0.3333, 0.1059], ["Si", 0.0, 0.6667, 0.1059], ["Si", 0.0, 0.1667, 0.1059], ["C", 0.1667, 0.6667, 0.1191], ["C", 0.3333, 0.0, 0.1191], ["C", 0.1667, 0.1667, 0.1191], ["C", 0.3333, 0.5, 0.1191], ["C", 0.5, 0.8333, 0.1191], ["C", 0.5, 0.3333, 0.1191], ["C", 0.6667, 0.6667, 0.1191], ["C", 0.8333, 0.0, 0.1191], ["C", 0.6667, 0.1667, 0.1191], ["C", 0.8333, 0.5, 0.1191], ["C", 0.0, 0.8333, 0.1191], ["C", 0.0, 0.3333, 0.1191], ["Si", 0.1667, 0.6667, 0.1588], ["Si", 0.3333, 0.0, 0.1588], ["Si", 0.1667, 0.1667, 0.1588], ["Si", 0.3333, 0.5, 0.1588], ["Si", 0.5, 0.8333, 0.1588], ["Si", 0.5, 0.3333, 0.1588], ["Si", 0.6667, 0.6667, 0.1588], ["Si", 0.8333, 0.0, 0.1588], ["Si", 0.6667, 0.1667, 0.1588], ["Si", 0.8333, 0.5, 0.1588], ["Si", 0.0, 0.8333, 0.1588], ["Si", 0.0, 0.3333, 0.1588], ["C", 1.0, 0.5, 0.1719], ["C", 0.1667, 0.8333, 0.1719], ["C", 0.0, 0.0, 0.1719], ["C", 0.1667, 0.3333, 0.1719], ["C", 0.3333, 0.6667, 0.1719], ["C", 0.3333, 0.1667, 0.1719], ["C", 0.5, 0.5, 0.1719], ["C", 0.6667, 0.8333, 0.1719], ["C", 0.5, 1.0, 0.1719], ["C", 0.6667, 0.3333, 0.1719], ["C", 0.8333, 0.6667, 0.1719], ["C", 0.8333, 0.1667, 0.1719], ["Si", 1.0, 0.5, 0.2117], ["Si", 0.1667, 0.8333, 0.2117], ["Si", 0.0, 0.0, 0.2117], ["Si", 0.1667, 0.3333, 0.2117], ["Si", 0.3333, 0.6667, 0.2117], ["Si", 0.3333, 0.1667, 0.2117], ["Si", 0.5, 0.5, 0.2117], ["Si", 0.6667, 0.8333, 0.2117], ["Si", 0.5, 1.0, 0.2117], ["Si", 0.6667, 0.3333, 0.2117], ["Si", 0.8333, 0.6667, 0.2117], ["Si", 0.8333, 0.1667, 0.2117], ["C", 0.1667, 0.6667, 0.225], ["C", 0.3333, 0.0, 0.225], ["C", 0.1667, 0.1667, 0.225], ["C", 0.3333, 0.5, 0.225], ["C", 0.5, 0.8333, 0.225], ["C", 0.5, 0.3333, 0.225], ["C", 0.6667, 0.6667, 0.225], ["C", 0.8333, 0.0, 0.225], ["C", 0.6667, 0.1667, 0.225], ["C", 0.8333, 0.5, 0.225], ["C", 0.0, 0.8333, 0.225], ["C", 0.0, 0.3333, 0.225], ["H", 0.1667, 0.6667, 0.2475], ["H", 0.3333, 0.0, 0.2475], ["H", 0.1667, 0.1667, 0.2475], ["H", 0.3333, 0.5, 0.2475], ["H", 0.5, 0.8333, 0.2475], ["H", 0.5, 0.3333, 0.2475], ["H", 0.6667, 0.6667, 0.2475], ["H", 0.8333, 0.0, 0.2475], ["H", 0.6667, 0.1667, 0.2475], ["H", 0.8333, 0.5, 0.2475], ["H", 0.0, 0.8333, 0.2475], ["H", 0.0, 0.3333, 0.2475], ["O", 0.1997, 0.8509, 0.6815], ["O", 0.0062, 0.043, 0.7479], ["O", 0.8283, 0.7798, 0.6522], ["O", 0.3313, 0.639, 0.9648], ["B", 0.5274, 0.9542, 0.9393], ["O", 0.2943, 0.913, 0.7436], ["O", 0.6657, 0.9869, 0.9322], ["O", 0.4919, 0.6148, 0.7937], ["O", 0.9686, 0.7014, 0.7526], ["O", 0.1337, 0.8321, 0.966], ["O", 0.4928, 0.9959, 0.9638], ["B", 0.7058, 0.6044, 0.8515], ["B", 0.0046, 0.8356, 0.9558], ["O", 0.9015, 0.339, 0.9232], ["B", 0.2717, 0.004, 0.7542], ["O", 0.9746, 0.9904, 0.6082], ["B", 0.4641, 0.2254, 0.8664], ["B", 0.7976, 0.6584, 0.6365], ["O", 0.1185, 0.2093, 0.7844], ["B", 0.9128, 0.3377, 0.9519], ["O", 0.2103, 0.6342, 0.6884], ["B", 0.3293, 0.3661, 0.6248], ["O", 0.6918, 0.5697, 0.8796], ["O", 0.7747, 0.9536, 0.8656], ["B", 0.624, 0.4513, 0.8965], ["O", 0.3232, 0.3026, 0.65], ["O", 0.523, 0.8571, 0.875], ["O", 0.5482, 0.6421, 0.6941], ["O", 0.0046, 0.8377, 0.9261], ["O", 0.9817, 0.3753, 0.6487], ["O", 0.6863, 0.9549, 0.6615], ["O", 0.4616, 0.4589, 0.6114], ["O", 0.8559, 0.1828, 0.6124], ["O", 0.8533, 0.9773, 0.7091], ["O", 0.0075, 0.9719, 0.9668], ["O", 0.1895, 0.3318, 0.9666], ["O", 0.2398, 0.0966, 0.7656], ["B", 0.9924, 0.5204, 0.8536], ["B", 0.0048, 0.4341, 0.9054], ["Nb", 0.3135, 0.5263, 0.9327], ["O", 0.9829, 0.8564, 0.7156], ["B", 0.1063, 0.6965, 0.6817], ["O", 0.512, 0.8464, 0.7878], ["O", 0.4535, 0.2693, 0.8401], ["B", 0.1158, 0.7853, 0.8562], ["O", 0.9713, 0.4629, 0.88], ["O", 0.4242, 0.8728, 0.9198], ["O", 0.4809, 0.9626, 0.6097], ["O", 0.3511, 0.6991, 0.6095], ["B", 0.424, 0.8301, 0.6234], ["B", 0.1193, 0.1125, 0.7663], ["O", 0.9877, 0.4691, 0.9656], ["O", 0.6557, 0.3675, 0.9655], ["O", 0.3907, 0.4413, 0.7566], ["O", 0.8532, 0.2073, 0.9656], ["B", 0.7236, 0.9028, 0.9403], ["B", 0.4615, 0.7107, 0.7795], ["B", 0.6158, 0.5796, 0.6996], ["B", 0.9917, 0.7379, 0.7245], ["B", 0.9131, 0.8612, 0.911], ["B", 0.6439, 0.9405, 0.8588], ["B", 0.3445, 0.5271, 0.7453], ["O", 0.255, 0.4762, 0.7212], ["O", 0.5529, 0.2409, 0.734], ["O", 0.3114, 0.3448, 0.9268], ["B", 0.8206, 0.8556, 0.8646], ["O", 0.3211, 0.1972, 0.965], ["O", 0.839, 0.6749, 0.6093], ["O", 0.9249, 0.863, 0.8821], ["O", 0.8409, 0.4449, 0.7529], ["O", 0.9971, 0.5741, 0.7908], ["B", 0.95, 0.9565, 0.725], ["O", 0.3826, 0.0829, 0.8737], ["O", 0.6314, 0.0101, 0.8364], ["O", 0.8689, 0.7033, 0.9667], ["O", 0.0434, 0.3799, 0.7873], ["O", 0.0064, 0.5226, 0.6102], ["B", 0.3946, 0.2332, 0.6606], ["B", 0.2009, 0.9839, 0.621], ["B", 0.0116, 0.5106, 0.639], ["O", 0.1698, 0.8566, 0.6078], ["O", 0.2238, 0.8199, 0.8763], ["O", 0.2017, 0.3376, 0.6111], ["B", 0.2706, 0.9586, 0.865], ["O", 0.4322, 0.8267, 0.6518], ["B", 0.4546, 0.4802, 0.7832], ["O", 0.661, 0.5048, 0.8303], ["O", 0.3767, 0.6583, 0.7553], ["O", 0.614, 0.1737, 0.7921], ["O", 0.7762, 0.2348, 0.7029], ["B", 0.0076, 0.2369, 0.79], ["O", 0.6749, 0.8284, 0.9653], ["O", 0.6671, 0.3489, 0.6114], ["O", 0.0399, 0.6251, 0.6553], ["O", 0.0075, 0.6538, 0.8487], ["O", 0.6293, 0.481, 0.9245], ["O", 0.684, 0.8538, 0.6099], ["Nb", 0.719, 0.3608, 0.7217], ["O", 0.8725, 0.1311, 0.7962], ["B", 0.2233, 0.9748, 0.6701], ["O", 0.9907, 0.4379, 0.8316], ["B", 0.9387, 0.5746, 0.7654], ["O", 0.6857, 0.5136, 0.7062], ["B", 0.4662, 0.8054, 0.9002], ["O", 0.6937, 0.0381, 0.7499], ["O", 0.1452, 0.9754, 0.6467], ["B", 0.2343, 0.5614, 0.7053], ["Nb", 0.8348, 0.9487, 0.6382], ["O", 0.7611, 0.7464, 0.8447], ["O", 0.1497, 0.4934, 0.9138], ["O", 0.5511, 0.312, 0.8875], ["O", 0.7157, 0.5248, 0.6481], ["B", 0.007, 0.4634, 0.8032], ["B", 0.5319, 0.3866, 0.8232], ["O", 0.1647, 0.9215, 0.8439], ["B", 0.9378, 0.2419, 0.6377], ["O", 0.0064, 0.6507, 0.7054], ["B", 0.6377, 0.3884, 0.6369], ["O", 0.3324, 0.1128, 0.6777], ["O", 0.2973, 0.1178, 0.6087], ["Nb", 0.6626, 0.0447, 0.7965], ["O", 0.4742, 0.3822, 0.7972], ["O", 0.4441, 0.6672, 0.9083], ["O", 0.5265, 0.9165, 0.6977], ["O", 0.9572, 0.143, 0.6523], ["B", 0.5438, 0.8952, 0.6699], ["O", 0.5375, 0.2839, 0.6542], ["B", 0.2715, 0.2785, 0.9527], ["O", 0.8061, 0.8835, 0.9218], ["B", 0.6045, 0.447, 0.9517], ["Nb", 0.7141, 0.0387, 0.7134], ["O", 0.5201, 0.4973, 0.9658]]}, "structure_after_r2scan": {"lattice_angstrom": [[9.228, 5.328, 0.0], [-9.228, 5.328, 0.0], [0.0, 0.0, 47.57]], "sites_fractional": [["Si", 0.0014, 0.5034, 0.5768], ["Si", 0.1657, 0.8339, 0.5739], ["Si", 0.9946, 0.9979, 0.5748], ["Si", 0.1711, 0.3337, 0.5767], ["Si", 0.3354, 0.6709, 0.575], ["Si", 0.3265, 0.155, 0.5751], ["Si", 0.4911, 0.4921, 0.5771], ["Si", 0.6677, 0.8352, 0.5756], ["Si", 0.4966, 0.9932, 0.5757], ["Si", 0.6657, 0.3353, 0.5773], ["Si", 0.8332, 0.6658, 0.5758], ["Si", 0.8368, 0.1704, 0.5777], ["C", 0.1666, 0.6671, 0.5626], ["C", 0.3347, 0.9971, 0.5612], ["C", 0.1647, 0.165, 0.5627], ["C", 0.3325, 0.5015, 0.563], ["C", 0.5024, 0.8329, 0.5616], ["C", 0.4958, 0.3282, 0.5639], ["C", 0.6623, 0.6623, 0.5645], ["C", 0.8316, 0.0029, 0.5624], ["C", 0.6663, 0.1665, 0.5653], ["C", 0.833, 0.4989, 0.5631], ["C", 0.9972, 0.8322, 0.562], ["C", 0.0031, 0.3353, 0.5645], ["Si", 0.1665, 0.6666, 0.523], ["Si", 0.3339, 0.9997, 0.5224], ["Si", 0.166, 0.1664, 0.5231], ["Si", 0.3332, 0.5003, 0.5233], ["Si", 0.5007, 0.8334, 0.5227], ["Si", 0.4992, 0.3322, 0.5236], ["Si", 0.6651, 0.6654, 0.5237], ["Si", 0.8328, 0.0009, 0.523], ["Si", 0.6666, 0.1665, 0.524], ["Si", 0.8333, 0.4997, 0.5234], ["Si", 0.9993, 0.833, 0.5228], ["Si", 0.0007, 0.3335, 0.5238], ["C", 0.1667, 0.5, 0.51], ["C", 0.3333, 0.8333, 0.51], ["C", 0.1667, 1.0, 0.51], ["C", 0.3333, 0.3333, 0.51], ["C", 0.5, 0.6667, 0.51], ["C", 0.5, 0.1667, 0.51], ["C", 0.6667, 0.5, 0.51], ["C", 0.8333, 0.8333, 0.51], ["C", 0.6667, 1.0, 0.51], ["C", 0.8333, 0.3333, 0.51], ["C", 0.0, 0.6667, 0.51], ["C", 0.0, 0.1667, 0.51], ["Si", 0.1667, 0.5, 0.4702], ["Si", 0.3333, 0.8333, 0.4702], ["Si", 0.1667, 1.0, 0.4702], ["Si", 0.3333, 0.3333, 0.4702], ["Si", 0.5, 0.6667, 0.4702], ["Si", 0.5, 0.1667, 0.4702], ["Si", 0.6667, 0.5, 0.4702], ["Si", 0.8333, 0.8333, 0.4702], ["Si", 0.6667, 1.0, 0.4702], ["Si", 0.8333, 0.3333, 0.4702], ["Si", 0.0, 0.6667, 0.4702], ["Si", 0.0, 0.1667, 0.4702], ["C", 0.1667, 0.6667, 0.457], ["C", 0.3333, 0.0, 0.457], ["C", 0.1667, 0.1667, 0.457], ["C", 0.3333, 0.5, 0.457], ["C", 0.5, 0.8333, 0.457], ["C", 0.5, 0.3333, 0.457], ["C", 0.6667, 0.6667, 0.457], ["C", 0.8333, 0.0, 0.457], ["C", 0.6667, 0.1667, 0.457], ["C", 0.8333, 0.5, 0.457], ["C", 0.0, 0.8333, 0.457], ["C", 0.0, 0.3333, 0.457], ["Si", 0.1667, 0.6667, 0.4173], ["Si", 0.3333, 0.0, 0.4173], ["Si", 0.1667, 0.1667, 0.4173], ["Si", 0.3333, 0.5, 0.4173], ["Si", 0.5, 0.8333, 0.4173], ["Si", 0.5, 0.3333, 0.4173], ["Si", 0.6667, 0.6667, 0.4173], ["Si", 0.8333, 0.0, 0.4173], ["Si", 0.6667, 0.1667, 0.4173], ["Si", 0.8333, 0.5, 0.4173], ["Si", 0.0, 0.8333, 0.4173], ["Si", 0.0, 0.3333, 0.4173], ["C", 1.0, 0.5, 0.4042], ["C", 0.1667, 0.8333, 0.4042], ["C", 0.0, 0.0, 0.4042], ["C", 0.1667, 0.3333, 0.4042], ["C", 0.3333, 0.6667, 0.4042], ["C", 0.3333, 0.1667, 0.4042], ["C", 0.5, 0.5, 0.4042], ["C", 0.6667, 0.8333, 0.4042], ["C", 0.5, 1.0, 0.4042], ["C", 0.6667, 0.3333, 0.4042], ["C", 0.8333, 0.6667, 0.4042], ["C", 0.8333, 0.1667, 0.4042], ["Si", 1.0, 0.5, 0.3644], ["Si", 0.1667, 0.8333, 0.3644], ["Si", 0.0, 0.0, 0.3644], ["Si", 0.1667, 0.3333, 0.3644], ["Si", 0.3333, 0.6667, 0.3644], ["Si", 0.3333, 0.1667, 0.3644], ["Si", 0.5, 0.5, 0.3644], ["Si", 0.6667, 0.8333, 0.3644], ["Si", 0.5, 1.0, 0.3644], ["Si", 0.6667, 0.3333, 0.3644], ["Si", 0.8333, 0.6667, 0.3644], ["Si", 0.8333, 0.1667, 0.3644], ["C", 0.1667, 0.6667, 0.3511], ["C", 0.3333, 0.0, 0.3511], ["C", 0.1667, 0.1667, 0.3511], ["C", 0.3333, 0.5, 0.3511], ["C", 0.5, 0.8333, 0.3511], ["C", 0.5, 0.3333, 0.3511], ["C", 0.6667, 0.6667, 0.3511], ["C", 0.8333, 0.0, 0.3511], ["C", 0.6667, 0.1667, 0.3511], ["C", 0.8333, 0.5, 0.3511], ["C", 0.0, 0.8333, 0.3511], ["C", 0.0, 0.3333, 0.3511], ["H", 0.1667, 0.6667, 0.3286], ["H", 0.3333, 0.0, 0.3286], ["H", 0.1667, 0.1667, 0.3286], ["H", 0.3333, 0.5, 0.3286], ["H", 0.5, 0.8333, 0.3286], ["H", 0.5, 0.3333, 0.3286], ["H", 0.6667, 0.6667, 0.3286], ["H", 0.8333, 0.0, 0.3286], ["H", 0.6667, 0.1667, 0.3286], ["H", 0.8333, 0.5, 0.3286], ["H", 0.0, 0.8333, 0.3286], ["H", 0.0, 0.3333, 0.3286], ["Si", 0.9975, 0.4968, 0.0002], ["Si", 0.1612, 0.8338, 0.9993], ["Si", 0.9998, 0.9942, 0.0003], ["Si", 0.1683, 0.3313, 0.0021], ["Si", 0.3317, 0.6621, 0.9994], ["Si", 0.3292, 0.169, 1.0], ["Si", 0.5059, 0.5013, 0.0012], ["Si", 0.6688, 0.8334, 0.9993], ["Si", 0.4986, 0.0002, 0.9985], ["Si", 0.6641, 0.3389, 0.0002], ["Si", 0.8411, 0.6739, 0.0002], ["Si", 0.8362, 0.1726, 0.0002], ["C", 0.1665, 0.6662, 0.0116], ["C", 0.3329, 0.0017, 0.0115], ["C", 0.1639, 0.1643, 0.014], ["C", 0.3365, 0.4999, 0.0132], ["C", 0.4989, 0.8323, 0.0116], ["C", 0.4972, 0.3321, 0.014], ["C", 0.6695, 0.6687, 0.0132], ["C", 0.8337, 0.0027, 0.012], ["C", 0.6656, 0.169, 0.0118], ["C", 0.8337, 0.5013, 0.0131], ["C", 0.0014, 0.834, 0.0158], ["C", 0.0033, 0.3345, 0.014], ["Si", 0.1662, 0.6666, 0.0522], ["Si", 0.333, 0.0005, 0.0521], ["Si", 0.1658, 0.1655, 0.0533], ["Si", 0.3342, 0.5001, 0.0531], ["Si", 0.4996, 0.833, 0.0522], ["Si", 0.4993, 0.3326, 0.0532], ["Si", 0.6675, 0.6672, 0.0528], ["Si", 0.8334, 0.0004, 0.0524], ["Si", 0.6661, 0.167, 0.0523], ["Si", 0.8336, 0.5005, 0.0528], ["Si", 0.0001, 0.8333, 0.0537], ["Si", 0.0006, 0.3333, 0.0533], ["C", 0.1667, 0.5, 0.066], ["C", 0.3333, 0.8333, 0.066], ["C", 0.1667, 1.0, 0.066], ["C", 0.3333, 0.3333, 0.066], ["C", 0.5, 0.6667, 0.066], ["C", 0.5, 0.1667, 0.066], ["C", 0.6667, 0.5, 0.066], ["C", 0.8333, 0.8333, 0.066], ["C", 0.6667, 1.0, 0.066], ["C", 0.8333, 0.3333, 0.066], ["C", 0.0, 0.6667, 0.066], ["C", 0.0, 0.1667, 0.066], ["Si", 0.1667, 0.5, 0.1059], ["Si", 0.3333, 0.8333, 0.1059], ["Si", 0.1667, 1.0, 0.1059], ["Si", 0.3333, 0.3333, 0.1059], ["Si", 0.5, 0.6667, 0.1059], ["Si", 0.5, 0.1667, 0.1059], ["Si", 0.6667, 0.5, 0.1059], ["Si", 0.8333, 0.8333, 0.1059], ["Si", 0.6667, 1.0, 0.1059], ["Si", 0.8333, 0.3333, 0.1059], ["Si", 0.0, 0.6667, 0.1059], ["Si", 0.0, 0.1667, 0.1059], ["C", 0.1667, 0.6667, 0.1191], ["C", 0.3333, 0.0, 0.1191], ["C", 0.1667, 0.1667, 0.1191], ["C", 0.3333, 0.5, 0.1191], ["C", 0.5, 0.8333, 0.1191], ["C", 0.5, 0.3333, 0.1191], ["C", 0.6667, 0.6667, 0.1191], ["C", 0.8333, 0.0, 0.1191], ["C", 0.6667, 0.1667, 0.1191], ["C", 0.8333, 0.5, 0.1191], ["C", 0.0, 0.8333, 0.1191], ["C", 0.0, 0.3333, 0.1191], ["Si", 0.1667, 0.6667, 0.1588], ["Si", 0.3333, 0.0, 0.1588], ["Si", 0.1667, 0.1667, 0.1588], ["Si", 0.3333, 0.5, 0.1588], ["Si", 0.5, 0.8333, 0.1588], ["Si", 0.5, 0.3333, 0.1588], ["Si", 0.6667, 0.6667, 0.1588], ["Si", 0.8333, 0.0, 0.1588], ["Si", 0.6667, 0.1667, 0.1588], ["Si", 0.8333, 0.5, 0.1588], ["Si", 0.0, 0.8333, 0.1588], ["Si", 0.0, 0.3333, 0.1588], ["C", 1.0, 0.5, 0.1719], ["C", 0.1667, 0.8333, 0.1719], ["C", 0.0, 0.0, 0.1719], ["C", 0.1667, 0.3333, 0.1719], ["C", 0.3333, 0.6667, 0.1719], ["C", 0.3333, 0.1667, 0.1719], ["C", 0.5, 0.5, 0.1719], ["C", 0.6667, 0.8333, 0.1719], ["C", 0.5, 1.0, 0.1719], ["C", 0.6667, 0.3333, 0.1719], ["C", 0.8333, 0.6667, 0.1719], ["C", 0.8333, 0.1667, 0.1719], ["Si", 1.0, 0.5, 0.2117], ["Si", 0.1667, 0.8333, 0.2117], ["Si", 0.0, 0.0, 0.2117], ["Si", 0.1667, 0.3333, 0.2117], ["Si", 0.3333, 0.6667, 0.2117], ["Si", 0.3333, 0.1667, 0.2117], ["Si", 0.5, 0.5, 0.2117], ["Si", 0.6667, 0.8333, 0.2117], ["Si", 0.5, 1.0, 0.2117], ["Si", 0.6667, 0.3333, 0.2117], ["Si", 0.8333, 0.6667, 0.2117], ["Si", 0.8333, 0.1667, 0.2117], ["C", 0.1667, 0.6667, 0.225], ["C", 0.3333, 0.0, 0.225], ["C", 0.1667, 0.1667, 0.225], ["C", 0.3333, 0.5, 0.225], ["C", 0.5, 0.8333, 0.225], ["C", 0.5, 0.3333, 0.225], ["C", 0.6667, 0.6667, 0.225], ["C", 0.8333, 0.0, 0.225], ["C", 0.6667, 0.1667, 0.225], ["C", 0.8333, 0.5, 0.225], ["C", 0.0, 0.8333, 0.225], ["C", 0.0, 0.3333, 0.225], ["H", 0.1667, 0.6667, 0.2475], ["H", 0.3333, 0.0, 0.2475], ["H", 0.1667, 0.1667, 0.2475], ["H", 0.3333, 0.5, 0.2475], ["H", 0.5, 0.8333, 0.2475], ["H", 0.5, 0.3333, 0.2475], ["H", 0.6667, 0.6667, 0.2475], ["H", 0.8333, 0.0, 0.2475], ["H", 0.6667, 0.1667, 0.2475], ["H", 0.8333, 0.5, 0.2475], ["H", 0.0, 0.8333, 0.2475], ["H", 0.0, 0.3333, 0.2475], ["O", 0.2047, 0.8485, 0.6825], ["O", 0.0193, 0.0477, 0.7476], ["O", 0.8285, 0.778, 0.6525], ["O", 0.3236, 0.6336, 0.9646], ["B", 0.5225, 0.9519, 0.9397], ["O", 0.2675, 0.8594, 0.7511], ["O", 0.6595, 0.9823, 0.9322], ["O", 0.4421, 0.553, 0.8016], ["O", 0.9363, 0.6626, 0.7522], ["O", 0.1325, 0.8326, 0.966], ["O", 0.4915, 0.9968, 0.9642], ["B", 0.6546, 0.5601, 0.8508], ["B", 0.0029, 0.8343, 0.956], ["O", 0.8828, 0.3341, 0.924], ["B", 0.24, 0.9472, 0.7617], ["O", 0.9734, 0.9886, 0.6089], ["B", 0.4487, 0.1845, 0.8708], ["B", 0.7947, 0.6557, 0.6368], ["O", 0.1082, 0.179, 0.7888], ["B", 0.9029, 0.3341, 0.9525], ["O", 0.2171, 0.6293, 0.6886], ["B", 0.325, 0.3634, 0.6248], ["O", 0.609, 0.5246, 0.8781], ["O", 0.7579, 0.9191, 0.8641], ["B", 0.5868, 0.4211, 0.8975], ["O", 0.3184, 0.3006, 0.6504], ["O", 0.5174, 0.8569, 0.8758], ["O", 0.591, 0.624, 0.7078], ["O", 0.0, 0.8336, 0.926], ["O", 0.9751, 0.371, 0.649], ["O", 0.6802, 0.9364, 0.6639], ["O", 0.4577, 0.4552, 0.6116], ["O", 0.8511, 0.179, 0.6126], ["O", 0.8547, 0.9525, 0.7106], ["O", 0.0046, 0.9695, 0.967], ["O", 0.1875, 0.3297, 0.9667], ["O", 0.2058, 0.0346, 0.7743], ["B", 0.9774, 0.4927, 0.8527], ["B", 0.9874, 0.4175, 0.9054], ["Nb", 0.2996, 0.5191, 0.9326], ["O", 0.0029, 0.8518, 0.7197], ["B", 0.1102, 0.6938, 0.6823], ["O", 0.4964, 0.7972, 0.8], ["O", 0.4339, 0.2204, 0.844], ["B", 0.1062, 0.7542, 0.8577], ["O", 0.956, 0.4366, 0.8791], ["O", 0.4172, 0.8676, 0.9208], ["O", 0.4771, 0.9599, 0.6098], ["O", 0.3508, 0.6958, 0.6092], ["B", 0.4219, 0.8268, 0.623], ["B", 0.1114, 0.0857, 0.77], ["O", 0.981, 0.4651, 0.9659], ["O", 0.655, 0.3644, 0.966], ["O", 0.3622, 0.407, 0.7603], ["O", 0.8484, 0.2038, 0.966], ["B", 0.7193, 0.9004, 0.9403], ["B", 0.4454, 0.6687, 0.7876], ["B", 0.6295, 0.5328, 0.7064], ["B", 0.9883, 0.7189, 0.7258], ["B", 0.8962, 0.8406, 0.9116], ["B", 0.6381, 0.9315, 0.8594], ["B", 0.3454, 0.5131, 0.7485], ["O", 0.2721, 0.4838, 0.7226], ["O", 0.4791, 0.199, 0.7421], ["O", 0.3095, 0.3439, 0.927], ["B", 0.7872, 0.8087, 0.8646], ["O", 0.3198, 0.1959, 0.9653], ["O", 0.838, 0.6715, 0.6097], ["O", 0.8782, 0.8008, 0.8836], ["O", 0.7875, 0.408, 0.7596], ["O", 0.9857, 0.5451, 0.7895], ["B", 0.9603, 0.9475, 0.7266], ["O", 0.3755, 0.042, 0.8786], ["O", 0.636, 0.0174, 0.8384], ["O", 0.868, 0.7009, 0.9669], ["O", 0.0247, 0.3455, 0.787], ["O", 0.0079, 0.5211, 0.6104], ["B", 0.3904, 0.2301, 0.6601], ["B", 0.2005, 0.9804, 0.6212], ["B", 0.0117, 0.5086, 0.6392], ["O", 0.1692, 0.8542, 0.6079], ["O", 0.2199, 0.7759, 0.8757], ["O", 0.1977, 0.3357, 0.6113], ["B", 0.262, 0.9211, 0.8691], ["O", 0.4293, 0.8202, 0.6514], ["B", 0.4086, 0.4259, 0.7882], ["O", 0.6232, 0.4592, 0.8303], ["O", 0.3908, 0.6438, 0.7603], ["O", 0.6086, 0.1257, 0.7839], ["O", 0.7145, 0.1543, 0.7161], ["B", 0.9942, 0.2048, 0.7914], ["O", 0.6722, 0.8253, 0.9653], ["O", 0.6708, 0.351, 0.6114], ["O", 0.0453, 0.6236, 0.6557], ["O", 0.998, 0.629, 0.8478], ["O", 0.6224, 0.4688, 0.9244], ["O", 0.6801, 0.8517, 0.6102], ["Nb", 0.656, 0.2844, 0.732], ["O", 0.86, 0.095, 0.797], ["B", 0.2256, 0.9711, 0.6705], ["O", 0.972, 0.4082, 0.8308], ["B", 0.9062, 0.5398, 0.7666], ["O", 0.6682, 0.4348, 0.7064], ["B", 0.4555, 0.8003, 0.9005], ["O", 0.6612, 0.9301, 0.7554], ["O", 0.1462, 0.9693, 0.6472], ["B", 0.2486, 0.5667, 0.7065], ["Nb", 0.8301, 0.9441, 0.6383], ["O", 0.7276, 0.703, 0.844], ["O", 0.1313, 0.4756, 0.9143], ["O", 0.5303, 0.2778, 0.8917], ["O", 0.7095, 0.5226, 0.6485], ["B", 0.9902, 0.4321, 0.8023], ["B", 0.494, 0.3341, 0.8259], ["O", 0.1474, 0.8974, 0.8511], ["B", 0.9314, 0.2378, 0.6378], ["O", 0.0138, 0.6433, 0.706], ["B", 0.6349, 0.3868, 0.6366], ["O", 0.3322, 0.1113, 0.6779], ["O", 0.2945, 0.1155, 0.609], ["Nb", 0.6513, 0.001, 0.7981], ["O", 0.4199, 0.3202, 0.8015], ["O", 0.4271, 0.6596, 0.9079], ["O", 0.5066, 0.8506, 0.6991], ["O", 0.9477, 0.1377, 0.6529], ["B", 0.5359, 0.8683, 0.6706], ["O", 0.5309, 0.2791, 0.6526], ["B", 0.2706, 0.277, 0.953], ["O", 0.8068, 0.8875, 0.922], ["B", 0.6013, 0.4408, 0.9521], ["Nb", 0.6854, 0.9629, 0.7188], ["O", 0.5202, 0.494, 0.9661]]}, "definitions": "The barrier for holes is the channel's valence edge less the insulator's, and that for electrons is the insulator's conduction edge less the channel's. By our own rule, the glass's valence edge passes over one filled level for every 20 anions, which in oxides usually puts it 0.2 to 0.7 eV under the highest, and with nitrogen can put it further. Its conduction edge passes over up to as many empty levels that are spread over fewer than ten atoms.", "run_times": ["r²SCAN and HSE06 on the channel's crystal (8 atoms): 8 s on 16 vCPUs (Intel Xeon).", "melt, quench and vibrations of the glass with PET-MAD, 6 runs (130 atoms): 2,353 to 3,696 s each on 4 vCPUs (AMD EPYC).", "r²SCAN relaxation of the glass in the DFT code, 6 runs (130 atoms): 389 to 1,082 s each on 16 vCPUs (AMD EPYC, Intel Xeon).", "levels of the glass in the DFT code, once with HSE06 and twice with dielectric-dependent PBE0, 6 runs (130 atoms): 243 to 851 s each on 16 vCPUs (AMD EPYC, Intel Xeon).", "melt and quench of the insulator on the channel with PET-MAD, 10 runs (300 atoms): 945 to 2,465 s each on 16 vCPUs (AMD EPYC).", "r²SCAN relaxation of the stack in the DFT code, 10 runs (396 atoms): 237 to 550 s each on 16 vCPUs (AMD EPYC, Intel Xeon)."]}